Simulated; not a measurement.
{"formula": "Ti5O", "space_group": "C2/c", "property": "plasma frequency and Fermi velocity", "method": {"name": "r²SCAN", "program": "The DFT code and BoltzTraP2 26.3.1", "known_error": "In our tests on 28 metals, its plasma frequencies missed the measured ones by 13% in the median and were mostly too high, most of all in the magnets Fe and FeSn, at 1.7 and 2.6 times the measured."}, "notes": ["BoltzTraP2 interpolated the bands from 2646 irreducible k-points. The sums over the Fermi surface are at 300 K, without spin–orbit coupling. The plasma frequency is Drude's, unscreened. All electrons are taken to have one mean free path λ, which isn't calculated. Correlations that make electrons heavier are left out."], "values": {"plasma_frequency_eV": 2.02, "rms_fermi_velocity_1e5_m_per_s": 1.91, "resistivity_times_mean_free_path_1e-16_ohm_m2": 24.8, "lowest_plasma_frequency_eV": 1.58, "highest_plasma_frequency_eV": 2.56, "resistivity_times_mean_free_path_along_best_axis_1e-16_ohm_m2": 16.5, "resistivity_times_mean_free_path_along_worst_axis_1e-16_ohm_m2": 35.0}, "structure": {"cell": {"a": 9.902, "b": 5.101, "c": 7.578, "beta": 111.22}, "sites": [["Ti", "4e", 0, 0.1592, 0.25], ["Ti", "8f", 0.1042, 0.3304, 0.9489], ["Ti", "8f", 0.2006, 0.1658, 0.6468], ["O", "4a", 0, 0, 0]], "relaxed_in": "r²SCAN", "starting_structure": "a calculated one from the Alexandria database"}, "ground_state": {"method": "r²SCAN", "program": "dft", "energy_above_hull_meV_per_atom": 11, "magnetic_order": "none"}, "notes_on_the_results": {"notes": ["The plasma frequency is 2.56 eV at 23° from c, 1.77 at 23° from the normal to the bc plane and 1.58 along b, with a root mean square of 2.02.", "The resistivity times λ is 16.5 × 10⁻¹⁶ Ω m² at 25° from c, 31.4 at 25° from the normal to the bc plane and 35.0 along b, with a harmonic mean of 24.8."]}, "run_times": {"this_property": ["r²SCAN single point with band energies, 8 runs (12 atoms, 240 k-points): from 11 s (bands at 116 k-points) to 52 s (bands at 1,323 k-points) on 16 vCPUs (AMD EPYC), summing to 3.1 min.", "BoltzTraP2, band interpolation and Boltzmann transport, 4 runs (12 atoms, 8 bands): from 5 s (116 irreducible k-points) to 38 s (2,646 irreducible k-points) on 4 vCPUs (Intel Xeon), summing to 57 s.", "Together these used 53 vCPU-minutes."]}}